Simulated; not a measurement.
{"formula": "BaMoO4", "space_group": "C2/m", "property": "surface energy and band edges", "of": {"face": "(0 1 0)", "termination": "2 O (out of MoO2), with Mo (out of MoO2) at 0.95 Å and Ba at 1.07 Å beneath it as cut"}, "method": {"name": "r²SCAN on a slab, with HSE06 for the band edges that are marked so", "program": "dft", "known_error": "In our tests on ten faces, ionisation energies were on average 0.4 eV off in HSE06 and 0.8 in r²SCAN, and up to 1.1 and 1.7 too low (MgO), and seven faces' affinities 0.3 and 0.4 eV off on average, and up to 0.9 and 1.2; the surface energy is untested."}, "notes": ["The band edges are the crystal's own, and leave out the face's states in the gap.", "The cut isn't flat, but goes round some atoms.", "The cut breaks 10.5 Ba–O (2.69 to 2.77 Å) bonds per nm², for the two new faces together.", "The slab is bare and stoichiometric. A learned potential (PET-OMat) chose its cut and starting positions, from which r²SCAN relaxed it, with its middle held. A reconstruction may have been missed.", "The remaining notes are on the crystal's structure and ground state.", "In a wide-gap oxide of Ti, V, Nb, Ta, Mo or W, the gap in r²SCAN is typically 0 to 15% below the measured edge of absorption, by our tests."], "caution": "Some of these results are doubtful; see the notes after them.", "structure": {"cell": {"a": 10.31, "b": 11.833, "c": 7.429, "beta": 83.18}, "sites": [["Ba", "4g", 0, 0.1971, 0], ["Ba", "4i", 0.3182, 0, 0.3434], ["Mo", "4h", 0, 0.207, 0.5], ["Mo", "4i", 0.2991, 0, 0.8743], ["O", "4i", 0.1309, 0, -0.1541], ["O", "4i", 0.4007, 0, 0.6667], ["O", "8j", 0.1023, 0.1259, 0.3418], ["O", "8j", 0.0912, 0.2875, 0.6417], ["O", "8j", 0.1686, 0.3797, -0.0029]], "relaxed_in": "r²SCAN", "starting_structure": "a guess, made by putting other elements into another crystal's structure, and relaxing or resizing it with learned potentials", "slab": {"atoms": 72, "thickness_A": 17.7, "surface_cell": {"a": 7.43, "b": 10.31, "gamma": 96.8}}}, "values": {"surface_energy_J_per_m2": 0.34, "ionisation_energy_eV": 7.78, "electron_affinity_eV": 3.49, "ionisation_energy_hse06_eV": 8.54, "electron_affinity_hse06_eV": 3.16, "gap_at_face_eV": 4.0, "filled_surface_states_above_valence_top_eV": 0.29, "tensile_surface_stress_averaged_over_directions_N_per_m": 0.3, "outer_atoms_move_out_from_slab_middle_A": {"O": 0.12}}, "ground_state": {"method": "r²SCAN", "program": "dft", "energy_above_hull_meV_per_atom": 65, "magnetic_order": "none"}, "notes_on_the_results": {"notes": ["Relaxed in a learned potential, the crystal itself gains a little by distorting, which may have lowered this surface energy by up to 0.03 J/m².", "Another cut of this face gives 0.33 J/m².", "The remaining notes are on the crystal's structure and ground state.", "The crystal's relaxation moved far from the starting structure.", "The crystal lies 65 meV per atom above another structure of this formula, a measured one (COD 2300459) in space group I4_1/a."]}, "run_times": {"this_property": ["The learned potential PET-OMat, first guess at the structure, which DFT may not use (24 atoms): 14 s on 4 vCPUs (AMD EPYC).", "The learned potential PET-OMat, screening and relaxations of candidate slabs, 4 runs (at most 128 atoms): from 2.7 min (1 face) to 13 min (13 faces) on 16 vCPUs, summing to 29 min.", "r²SCAN relaxation in a fixed cell, 8 runs (cell with vacuum): from 22 s (48 atoms, 6 k-points, 5 steps) to 3.1 min (72 atoms, 9 k-points, 12 steps) on 16 vCPUs, summing to 8.8 min.", "r²SCAN single point, 11 runs (cell with vacuum): from 12 s (48 atoms, 6 k-points) to 2.1 min (120 atoms, 6 k-points) on 16 vCPUs, summing to 8.1 min.", "r²SCAN single point, 4 runs: from 22 s (24 atoms, 36 k-points) to 43 s (48 atoms, 4 k-points, cell with vacuum) on 4 vCPUs (Intel Xeon), summing to 2.2 min.", "r²SCAN single point with band energies, 4 runs (cell with vacuum): from 52 s (72 atoms, 9 k-points, bands at 13 k-points) to 4.5 min (120 atoms, 6 k-points, bands at 17 k-points) on 16 vCPUs, summing to 9.3 min.", "r²SCAN single point with band energies, 2 runs (24 atoms, bands at 1 k-point): 14 s (18 k-points) and 16 s (16 k-points) on 4 vCPUs (Intel Xeon).", "HSE06 single point, 4 runs: from 23 s (24 atoms, 18 k-points) to 2.1 min (48 atoms, 4 k-points, cell with vacuum) on 16 vCPUs, summing to 4.8 min.", "Together these used 16 vCPU-hours.", "These runs were for 4 cuts of its faces together."]}}